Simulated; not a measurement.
{"formula": "NaYTe4O10", "space_group": "P4_2/nbc", "property": "relaxed structure and ground state", "method": {"name": "LAK", "program": "VASP 6.6.1", "in_general": "The crystal is relaxed with density functional theory in VASP, a plane-wave PAW code, using LAK, a meta-GGA functional, with spin. DFT starts from a learned potential's guess (PET-MAD or PET-OMat) where that lies near the starting structure, and from the starting structure too where the guess goes far. A few collinear magnetic orders are tried wherever a moment survives, and the relaxation keeps the starting symmetry unless such an order lowers it. All this is at 0 K, for perfectly ordered crystals, without zero-point energy, spin–orbit coupling, a Hubbard U or long-range dispersion forces. VASP gives the energies, forces and stresses, and our own optimiser moves the atoms and the cell, with the stress corrected for the finite cutoff."}, "values": {"volume_Å3_per_atom": 17.28, "density_g_per_cm3": 4.7, "formation_energy_eV_per_atom": -1.754, "band_gap_eV": 3.89, "least_direct_gap_eV": 3.89, "magnetic_order": "none"}, "structure": {"origin_choice": 2, "cell": {"a": 9, "c": 13.649}, "sites": [["Na", "4c", 0.25, 0.25, 0.25], ["Y", "4a", 0.25, 0.25, 0], ["Te", "16k", 0.0369, 0.5559, 0.1231], ["O", "8j", 0.5494, 0.5494, 0.25], ["O", "16k", 0.0326, 0.1239, 0.9455], ["O", "16k", 0.0938, 0.1669, 0.3705]], "relaxed_in": "LAK", "starting_structure": "a measured one from the Crystallography Open Database", "before_relaxation": {"space_group": "P4_2/nbc", "origin_choice": 2, "cell": {"a": 8.934, "c": 13.485}, "sites": [["Na", "4c", 0.25, 0.25, 0.25], ["Y", "4a", 0.25, 0.25, 0], ["Te", "16k", 0.0348, 0.5557, 0.1218], ["O", "8j", 0.5466, 0.5466, 0.25], ["O", "16k", 0.03, 0.1254, 0.9464], ["O", "16k", 0.0924, 0.1694, 0.3716]]}}, "measured": ["Measured at 298 K: a = 8.934 Å and c = 13.485 Å (Kim et al., Inorganic Chemistry, 2014; COD 4341953). The relaxed volume is 2.7% larger. In the measured cell, the relaxed fractional coordinates put every atom within 0.04 Å of its measured place."], "notes_on_the_results": {"notes": ["Relaxed NaYTe₄O₁₀: space group P4_2/nbc, 64 atoms in the primitive cell, 17.28 Å³ per atom, 4.70 g/cm³", "Neighbours: Na has 6 O (4 at 2.29 and 2 at 2.55 Å). Y has 8 O at 2.38 Å. Te has 3 O (2 at 1.87 and 1 at 1.98 Å) [TeO₃ trigonal pyramid]. O1 has 2 Te at 1.98 Å (135° apart) and 1 Na at 2.55 Å. O2 has 1 Te at 1.87 Å and 1 Y at 2.38 Å. O3 has 1 Te at 1.87 Å, 1 Na at 2.29 Å and 1 Y at 2.38 Å. The shortest Na–Y distance is 3.41 Å.", "Formation energy: −1.754 eV per atom, from bcc Na (space group Im-3m), hcp Y (space group P6_3/mmc, ferromagnetic in LAK, unlike the real metal), trigonal Te (space group P3_121) and O₂ molecules.", "Magnetism: no moments survive from a start with parallel spins.", "Band gap (LAK): 3.89 eV, direct, at Γ."]}, "run_times": {"this_calculation": ["The learned potential PET-MAD, first guess at the structure, which DFT may not use (64 atoms): 19 s on 4 vCPUs (AMD EPYC).", "VASP, LAK single point, 2 runs (64 atoms): 17 min (4 k-points, spin-polarised, light settings) and 22 min (36 k-points) on 16 vCPUs.", "The learned potential PET-OMat, finite-difference Hessian to precondition DFT's relaxation (64 atoms): 13 s on 4 vCPUs (AMD EPYC).", "VASP, LAK relaxation (64 atoms, 4 k-points, 5 steps): 60 min on 16 vCPUs (AMD EPYC).", "VASP, LAK single point with band energies (64 atoms, 8 k-points, bands at 52 k-points): 2.6 h on 16 vCPUs (AMD EPYC).", "Together these used 68 vCPU-hours."]}}